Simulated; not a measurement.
{"formula": "Ba4Mn2O7", "space_group": "Cmce", "property": "magnetic ground state among collinear orders", "method": {"name": "r²SCAN+U (U = 1.7 eV on Mn)", "program": "dft", "known_error": "On oxides and halides with a U in our tests, it told rightly whether a magnet has a net moment or is an antiferromagnet in 158 of 184, missed measured ordered moments by 0.3 μB on average, and gave an order to 10 of 11 that really have none. Its competing phases and elements may have used one too. Put on one zero, their energies agreed within 0.13 meV per atom in nine of ten, but about one magnetic run in fifty ended in another state."}, "notes": ["The moments are spins alone, and a site's is that within a sphere whose radius is about 0.4 of its atom's shortest bond.", "A label such as O2 counts that element's sites, in the structure's order.", "In our tests on oxides, the gap in r²SCAN with a U missed measured ones by 0.5 eV on average, and was about as often too wide as too narrow."], "caution": "Some of these results are doubtful; see the notes after them.", "structure": {"cell": {"a": 13.134, "b": 5.714, "c": 11.303}, "sites": [["Ba", "16g", 0.1457, 0.2384, 0.1271], ["Mn", "8f", 0, 0.2398, 0.8714], ["O", "4a", 0, 0, 0], ["O", "8f", 0, 0.0011, 0.2672], ["O", "16g", 0.148, 0.2354, 0.384]], "relaxed_in": "r²SCAN+U (U = 1.7 eV on Mn)", "starting_structure": "a guess, made by putting other elements into another crystal's structure, and relaxing or resizing it with learned potentials"}, "values": {"magnetic_order": "antiferromagnetic", "kind_of_order_is_decided_in_this_method": true, "net_moment_μB_per_formula_unit": 0.0, "site_moments_μB": {"Mn": [3.23, -3.23], "O2": [0.05, -0.05]}, "list_of_orders": [{"order": "the ground state's order (spins opposed in none of the Mn–Mn pairs at 3.96 Å, all at 4.02 Å and none at 7.11 Å)", "energy_meV_per_magnetic_atom": -17.4}, {"order": "spins opposed in none of the Mn–Mn pairs at 3.96 Å, all at 4.02 Å and all at 7.11 Å", "energy_meV_per_magnetic_atom": -16.8}, {"order": "parallel spins", "energy_meV_per_magnetic_atom": 0}, {"order": "spins opposed in none of the Mn–Mn pairs at 3.96 Å, none at 4.02 Å and all at 7.11 Å", "energy_meV_per_magnetic_atom": 0.5}, {"order": "spins opposed in all of the Mn–Mn pairs at 3.96 Å, all at 4.02 Å and all at 7.11 Å", "energy_meV_per_magnetic_atom": 42}]}, "ground_state": {"method": "r²SCAN+U", "program": "dft", "energy_above_hull_meV_per_atom": 0}, "notes_on_the_results": {"notes": ["By their coarse meshes of k-points, the list's energies can be several meV off.", "Spins are parallel out to 3.96 Å, and opposed in all of the Mn–Mn pairs at 3.99 Å and in all at 4.16 Å. The spins form (001) layers 2.8 to 2.9 Å apart, two up and two down. The pairs that O bridges at over 140° are Mn–O–Mn at 3.96 Å (170°), all parallel; and Mn–O–Mn at 3.99 Å (180°), all opposed.", "This is the lowest state found from 11 collinear starts. The list's distances and energies, per Mn, are from rougher runs with fewer k-points, on the structure relaxed from parallel spins. With the two compared states relaxed and with the full k-points, this state lies 18.4 meV per Mn below parallel spins. The list leaves out further states, from +23 up.", "The electrons with a U may settle in several states, and this is the lowest that a search found in this cell."]}}